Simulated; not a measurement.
{"formula": "RbAm2Cl8", "space_group": "C2/m", "property": "magnetic ordering temperature, exchange couplings and magnons", "method": {"name": "r²SCAN linear response, with a classical Monte Carlo", "program": "The DFT code and UppASD 6.0.2", "known_error": "Our tests had too few crystals with such spins to give its error, but a weak ferromagnet's temperature can be over ten times too high."}, "notes": ["These values belong to the calculated collinear order, which may well not be the real one, and another order would have others.", "The spins are turned slightly, with all the electrons free to relax, and the energy is mapped on E = −Σ J e·e over pairs of unit vectors, so a positive J favours parallel spins.", "The response is on a k-mesh of 324 points, with 122 empty bands and a smearing of 0.1 eV.", "The Curie–Weiss temperature is much rougher than an ordering temperature, and can have the wrong sign where couplings compete.", "An element's sites are numbered as they come in the structure.", "The remaining notes are on the crystal's structure and ground state.", "Nearly all the compounds of Am from which the hull is built are copies of like elements' compounds, so a missing competing phase is likelier than usual.", "A partly filled 5f shell has several states in r²SCAN, and a calculation can end in one that is up to 0.1 eV per atom above the lowest, with another gap and another ranking of the magnetic orders. In our tests against measurement, r²SCAN bound trivalent americium too weakly, by about 0.8 eV for each Am atom, and tetravalent by 0.4. So it can make americium divalent where it really isn't.", "r²SCAN+rVV10 can give a metal moments that are too large, or that the real one lacks, and can choose the wrong order."], "caution": "Some of these results are doubtful; see the notes after them.", "structure": {"cell": {"a": 8.438, "b": 12.694, "c": 5.349, "beta": 100.32}, "sites": [["Rb", "2a", 0, 0, 0], ["Am", "4h", 0, 0.3219, 0.5], ["Cl", "4g", 0, 0.2607, 0], ["Cl", "4i", 0.3979, 0, 0.2164], ["Cl", "8j", 0.1917, 0.1368, 0.5774]], "relaxed_in": "r²SCAN+rVV10", "starting_structure": "a guess, made by putting other elements into another crystal's structure, with its cell estimated from like compounds, by learned potentials and a fit to DFT's volumes"}, "values": {"curie_temperature_K": null}, "ground_state": {"method": "r²SCAN+rVV10", "program": "dft", "energy_above_hull_meV_per_atom": 11, "magnetic_order": "ferromagnetic"}, "notes_on_the_results": {"notes": ["Because of the f moments of Am, none of the figures below is given as a value.", "An oxide or a halide without a gap is often a false metal, whose couplings can be far from the real crystal's.", "In this calculation it is a metal. Its spins are Am 5.49 μB, with what they induce around them. The moment on Cl2 (0.12 μB) counts as induced, and not as a spin. Spin–orbit coupling is left out, and the functional describes the f moments of Am badly, so what follows may be far from the truth.", "The chief couplings in meV, each with the first atom's number of such neighbours: Am–Am +9.4 (1 at 4.52 Å), +6.4 (2 at 4.60 Å), +9.2 (2 at 5.35 Å), +0.5 (2 at 6.45 Å), +1.4 (2 at 7.00 Å), +0.49 (4 at 7.62 Å). They are chosen by strength, number and nearness, and the strongest left out is Am–Am +0.6 (2 at 8.44 Å).", "All of one atom's couplings add up to: Am +49.2 meV. The model fades them out between 7 and 14 Å, and each sum is of the faded ones, though the chief couplings are given whole.", "In the model this order is stable against every small turn, so no spiral, canting or other order lies lower.", "In a classical Monte Carlo (UppASD) it orders at 139 K, against 190 K in mean field. The Curie–Weiss temperature is +190 K.", "Magnons, by UppASD's linear spin-wave theory without anisotropy: their band is 30 meV wide, and the stiffness D of ħω = Dq² is 85 meV Å², the geometric mean of three principal values that run from 68 to 130. That is an exchange stiffness A of 1.3 pJ/m. The higher magnons would be broadened by the electrons' spin flips.", "The remaining notes are on the crystal's structure and ground state.", "The ground state's moments on americium are the spins alone, without the orbital moments that spin–orbit coupling brings. The real moments on americium, and their order, may be quite different, or they may vanish.", "r²SCAN puts the filled 5f levels of americium too high and the empty ones too low, which can close a gap, and then makes its magnetic order unreliable. Such salts are usually insulators, so the real crystal may well have a gap.", "Spin–orbit coupling takes the ground state's density of states at the Fermi level from 0.62 to 0.78 per eV per atom. So large a change may come from a sharp peak, and is then unreliable."]}, "run_times": {"this_property": ["r²SCAN single point (11 atoms, 75 k-points, spin-polarised, light settings): 28 s on 4 vCPUs (AMD EPYC).", "r²SCAN single point with exchange couplings (11 atoms, 324 k-points, spin-polarised): 16 min on 16 vCPUs (Intel Xeon).", "UppASD, classical Heisenberg Monte Carlo temperature scan with the model's ground state and spin waves (2 spins and 82 couplings per cell, supercells of some thousands of spins): 22 s on 16 vCPUs (AMD EPYC).", "Together these used 4.3 vCPU-hours."]}}